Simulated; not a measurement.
{"formula": "CuAl", "space_group": "I4_1/amd", "property": "Bader charges", "method": {"name": "r²SCAN, with Bader's analysis of the density", "program": "our DFT code", "known_error": "In our tests on over 100 crystals, our DFT code's and VASP's mean charges of an element differed by 0.01 e in the median, and by about 0.3 e at most, in perchlorates, where our DFT code's match a calculation with all the electrons."}, "notes": ["A Bader charge is not an oxidation state: in a salt it's usually smaller, and in an alloy it also counts how the atoms share the space.", "Our own script averages the atoms' charges, and gives any maximum of the density on a bond between two like atoms of a non-metal or metalloid to those atoms.", "Electrons between the atoms, as in an electride, count as an atom's unless the density has a maximum there."], "caution": "The crystal's structure or ground state is in some doubt; see the notes after the results.", "structure": {"origin_choice": 2, "cell": {"a": 3.688, "c": 7.749}, "sites": [["Cu", "4a", 0, 0.75, 0.125], ["Al", "4b", 0, 0.25, 0.375]], "relaxed_in": "r²SCAN", "starting_structure": "a calculated one from the Alexandria database"}, "values": {"mean_charges_e": {"Cu": -0.91, "Al": 0.91}, "mean_basin_volumes_Å3": {"Cu": 15.8, "Al": 10.5}}, "ground_state": {"method": "r²SCAN", "program": "our DFT code", "energy_above_hull_meV_per_atom": 103, "magnetic_order": "none"}, "notes_on_the_results": {"notes": ["The remaining notes are on the crystal's structure and ground state.", "The crystal lies 103 meV per atom above another structure of this formula, a measured one (COD 9017528) in space group C2/m."]}, "run_times": {"this_property": ["Our DFT code, r²SCAN single point with Bader charges (4 atoms, 3,888 k-points): 11 s on 4 vCPUs (AMD EPYC)."]}}